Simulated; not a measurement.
{"formula": "Al2Ge2O7", "space_group": "P2_1/c", "property": "Seebeck coefficient against doping and temperature", "of": {"carriers": "electrons"}, "method": {"name": "Boltzmann equation at a constant relaxation time, on HSE06's bands with spin–orbit coupling, as our own script fitted them to its levels and r²SCAN's", "program": "The DFT code and BoltzTraP2 26.3.1", "known_error": "In our only tests with gaps over 1 eV in r²SCAN, on three oxides and TiCoSb, whose gaps reach 2.2 eV, it fell short of all 14 measured coefficients, typically by a third. Our checks add no k-points between the lines that a note describes, so a value can occasionally be off by several times what they show, above all where many bands cross near an edge, as in a supercell."}, "notes": ["Each mass is that of one parabolic band with as many electrons and the same conductivity or Seebeck coefficient.", "The values without an axis are for grains of all orientations side by side. In so low a symmetry the axes are the conductivity's principal ones, which are found anew at each doping and temperature.", "While one sign of carrier conducts, the coefficient depends on how the relaxation time changes with energy, and not on its length. The second set of values has scattering in proportion to the density of states, which in doped crystals missed measurements by more, nearly always falling short, and sometimes had the wrong sign.", "The highest power factor is sought among the dopings of 10¹⁷ to 10²¹ per cm³ that give the coefficient the carriers' own sign, and leave the Fermi level within 0.5 eV of the gap.", "Doping only moves the Fermi level in the static crystal's bands, which is crude at 10²¹ per cm³. Phonon drag and polarons are left out, and whether the crystal can be so doped or so heated isn't calculated.", "The remaining notes are on the crystal's structure and ground state.", "The gap in r²SCAN is typically 20 to 30% too narrow, by our tests."], "values": {"net_doping_per_cm3": [1e+18, 1e+19, 1e+20, 1e+21], "seebeck_coefficient_microvolt_per_K": {"300 K": [-373, -185, -55, null], "600 K": [-463, -269, -103, null], "900 K": [-517, -321, -142, null]}, "seebeck_coefficient_with_scattering_by_density_of_states_microvolt_per_K": {"300 K": [-328, -146, -34, null], "600 K": [-416, -223, -69, null], "900 K": [-467, -272, -101, null]}, "seebeck_coefficient_by_axis_microvolt_per_K": {"best conducting": {"300 K": [-373, -185, -55, null], "600 K": [-463, -269, -103, null], "900 K": [-517, -321, -142, null]}, "second": {"300 K": [null, null, -55, null], "600 K": [null, null, -104, null], "900 K": [-517, -321, -143, null]}, "third": {"300 K": [null, null, -55, null], "600 K": [-463, -269, -103, null], "900 K": [-517, -320, -142, null]}}, "conductivity_over_relaxation_time_1e18_per_ohm_m_s": {"300 K": [0.071, 0.7, 6.7, null], "600 K": [0.069, 0.68, 6.5, null], "900 K": [0.067, 0.67, 6.4, null]}, "conductivity_over_relaxation_time_by_axis_1e18_per_ohm_m_s": {"best conducting": {"300 K": [0.078, 0.77, 7.3, null], "600 K": [0.076, 0.75, 7.2, null], "900 K": [0.073, 0.73, 7.0, null]}, "second": {"300 K": [null, null, 6.5, null], "600 K": [null, null, 6.4, null], "900 K": [0.066, 0.65, 6.3, null]}, "third": {"300 K": [null, null, 6.1, null], "600 K": [0.063, 0.63, 6.0, null], "900 K": [0.061, 0.61, 5.9, null]}}, "fermi_level_above_the_conduction_band_bottom_eV": {"300 K": [-0.05, 0.03, 0.19, null], "600 K": [-0.15, -0.02, 0.18, null], "900 K": [-0.27, -0.09, 0.16, null]}, "conductivity_mass_in_electron_masses": {"300 K": [0.4, 0.4, 0.42, null], "600 K": [0.41, 0.41, 0.43, null], "900 K": [0.42, 0.42, 0.44, null]}, "seebeck_mass_in_electron_masses": {"300 K": [0.39, 0.39, 0.4, null], "600 K": [0.4, 0.4, 0.4, null], "900 K": [0.4, 0.4, 0.41, null]}, "highest_power_factor_over_relaxation_time_1e10_W_per_m_K2_s": {"300 K": null, "600 K": 7.2, "900 K": 13}, "doping_at_that_power_factor_per_cm3": {"300 K": null, "600 K": 6e+19, "900 K": 1e+20}, "seebeck_coefficient_at_that_power_factor_microvolt_per_K": {"300 K": null, "600 K": -133, "900 K": -135}, "gap_of_these_bands_eV": 5.46}, "structure": {"cell": {"a": 4.972, "b": 9.604, "c": 5.405, "beta": 104.47}, "sites": [["Al", "4e", 0.335, 0.1912, 0.6622], ["Ge", "4e", 0.1613, 0.6017, 0.3199], ["O", "2a", 0, 0, 0], ["O", "4e", 0.1016, 0.2194, 0.3303], ["O", "4e", 0.3067, 0.0092, 0.6436], ["O", "4e", 0.4306, 0.7113, 0.4969]], "relaxed_in": "r²SCAN", "starting_structure": "a calculated one from the Alexandria database"}, "ground_state": {"method": "r²SCAN", "program": "dft", "energy_above_hull_meV_per_atom": 73, "magnetic_order": "none"}, "notes_on_the_results": {"notes": ["The bands are r²SCAN's, corrected by a fit to HSE06's own levels at 39 k-points. Near the edges the fit misses a point that is left out of it by about 4 meV, on average.", "The bands have a gap of 5.46 eV, against a gap of 4.28 eV in r²SCAN with spin–orbit coupling.", "Within 0.3 eV of their bottom, the conduction bands have minima at Γ (one valley).", "The sums count the calculated bands' states within 1.2 eV of the band edges, with BoltzTraP2's limit on the Fermi function's argument (fd._FD_XMAX) set to 60. For the second set, our script finds the mean squared velocity at each energy in bins of 0.005 meV, on up to eight randomly shifted k-meshes.", "BoltzTraP2 interpolated the bands from 634 k-points that symmetry leaves distinct, and misses further points near the edges by about 4 meV. The crystal's lattice planes lie up to 9.6 Å apart, so each k-point near a band edge was put on a line of 12 across the zone, at right angles to those planes. As a check, the sums were repeated with lines of half as many, and with a Fourier series that is smoother from one line to the next, each time with other random shifts. That changes the given tables of Seebeck coefficients and conductivities by 5% or less, with a coefficient's size taken as at least 86 μV/K and at most 500. Any that it changes by over 5%, or doesn't give, is null, as is an axis's coefficient wherever its conductivity is. So is any mass or power factor that rests on one, or itself changes by over 10%, or whose best doping isn't settled.", "A Seebeck coefficient is also null where the Fermi level would lie over 0.5 eV beyond the gap, which wasn't calculated.", "The remaining notes are on the crystal's structure and ground state.", "Another structure of this formula, a measured one (COD 1001676) in space group C2/c, lies 45 meV per atom below the crystal."]}, "run_times": {"this_property": ["r²SCAN+SOC single point with band energies, 6 runs (22 atoms, 40 k-points): from 18 s (bands at 22 k-points) to 61 s (bands at 79 k-points) on 16 vCPUs (Intel Xeon), summing to 3.5 min.", "Gaussian-process model of a hybrid's correction to the bands, 3 runs: 2 s each on 4 vCPUs (AMD EPYC), summing to 6 s.", "HSE06+SOC single point with band energies, 3 runs (22 atoms, 20 k-points, light settings): from 2.7 min to 4.0 min (both of those: bands at 9 k-points) on 16 vCPUs (Intel Xeon), summing to 9.4 min.", "r²SCAN+SOC single point with band energies, 4 runs (22 atoms, 40 k-points): from 43 s to 99 s (both of those: bands at 97 k-points) on 16 vCPUs (Intel Xeon), summing to 5.0 min.", "BoltzTraP2, band interpolation and Boltzmann transport, 3 runs (22 atoms, 12 bands): from 24 s to 33 s (both of those: 634 irreducible k-points) on 4 vCPUs (Intel Xeon), summing to 83 s.", "BoltzTraP2, band interpolation and search for valleys (22 atoms, 12 bands, 251 irreducible k-points): 4 s on 4 vCPUs (Intel Xeon).", "Together these used 4.9 vCPU-hours."]}}